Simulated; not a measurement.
{"formula": "CdTe", "space_group": "F-43m", "property": "the electronic and static permittivities, Born charges and optical vibrations at Γ", "method": {"name": "the dielectric response, starting from the crystal as relaxed in PBEsol", "program": "our DFT code", "run_in": "PBEsol", "as_run": ["Our DFT code calculated the response to a field and the vibrations at Γ by perturbation theory in PBEsol, for the relaxed crystal. The k-mesh may be coarse for the vibrations. It wasn't refined further, since a small error in their forces would change the static permittivity by under 4%."], "by_quantity": ["birefringence: PBEsol, of the electrons alone, at long wavelengths; in size", "refractive index: PBEsol, of the electrons alone, at long wavelengths"], "in_general": "Perturbation theory gives the electronic permittivity and, except in most magnets, the Born charges. Where it can't take the ground state's functional, another stands in. Harmonic vibrations give the ions' part. Against measurements, r²SCAN's electronic permittivity was typically 5% off (HSE06's 2%), at worst 31% high or 66% low, and the top frequency 3%. Across 120 crystals, r²SCAN's static permittivity was typically 4% off below 20, and 21% above. Our DFT code gives the electrons' response and force constants. A repeat uses VASP. Our own scripts take slopes where runs give only forces or Berry phases, impose symmetry and sum rules, find the modes, and apply Gonze and Lee's formulas.", "caveats": ["In our tests r²SCAN's ε∞ was 7% above measurement in GaAs, but 29% in Cu₂O, whose band edge has d states."]}, "caution": "Some of these results are doubtful; see the notes after them.", "structure": {"cell": {"a": 6.489}, "sites": [["Cd", "4a", 0, 0, 0], ["Te", "4c", 0.25, 0.25, 0.25]], "relaxed_in": "PBEsol", "starting_structure": "a measured one from the Crystallography Open Database"}, "values": {"electronic_permittivity": 9.06, "static_permittivity": 12.0, "refractive_index": 3.009, "birefringence": 0, "lowest_optical_vibration_at_Γ_in_cm⁻¹": 141, "highest_vibration_at_Γ_without_the_longitudinal_shift_in_cm⁻¹": 141, "highest_vibration_at_Γ_with_the_longitudinal_shift_in_cm⁻¹": 162}, "notes_on_the_results": {"notes": ["Our DFT code calculated the response to a field and the vibrations at Γ by perturbation theory in PBEsol, for the relaxed crystal. The k-mesh may be coarse for the vibrations. It wasn't refined further, since a small error in their forces would change the static permittivity by under 4%.", "Electronic permittivity ε∞, with the ions held: 9.06. Well below the gap and above the vibrations, the mean gives a refractive index of 3.009. In PBEsol, whose gaps are usually too narrow, the least direct gap is only 0.65 eV, so the index and the figures that follow from it may be too large. In our tests r²SCAN's ε∞ was 7% above measurement in GaAs, but 29% in Cu₂O, whose band edge has d states.", "Born charges in e, as means over directions: Cd +2.19, Te −2.19.", "Static permittivity, with the ions free and the cell held: 12.0. The ions' part comes from the vibration at 141 cm⁻¹, whose kinetic energy is 53% Cd and 47% Te.", "Optical vibrations at Γ, without the longitudinal shift, in cm⁻¹: 141* (×3). Those marked * are infrared-active. With the field that a long polar wave brings, the highest frequency in any direction is 162 cm⁻¹."], "on_the_method": {"caveats": ["In PBEsol, whose gaps are usually too narrow, the least direct gap is only 0.65 eV, so the index and the figures that follow from it may be too large."]}}, "run_times": {"this_calculation": ["Our DFT code, PBEsol DFPT Γ-point phonons, permittivity and Born charges with their ground state (2 atoms, 8×8×8 k-mesh, 10×10×10 non-uniform k-mesh for the field's response in a reduced basis): 35 s on 4 vCPUs (Intel Xeon)."]}}